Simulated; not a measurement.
{"step": "RhCl3* + Zn* → RhCl2* + ZnCl*", "face": "Rh(111)", "about": "Part of a network of reactions for the thermal atomic layer deposition of Rh on itself. The slab was cut from the crystal at rev-vdW-DF2's lattice (a = 3.811 Å), and is 6.6 Å thick, with its lowest 50% of atoms held. In rev-vdW-DF2's tests of this slab with Cl, CO and an adatom, a finer k-mesh than the energies' moved an energy of adsorption by up to 0.01 eV (0.6%), a wider cell (where the site was the same) by 0.04 eV (2.1%), and more held layers by 0.06 eV (3.0%), where the percentages are of those energies' mean size. The clean slab has no moment in rev-vdW-DF2, but r²SCAN+rVV10 has a magnetic state that is 3 meV an atom lower, which isn't used.", "method": "Plane-wave PAW DFT in our DFT code. rev-vdW-DF2 made the structures and vibrations, from starts that learned potentials proposed, and r²SCAN+rVV10, optB88-vdW and RPBE are single points on those structures. optB88-vdW is close kin to rev-vdW-DF2, so their agreement shows little, and RPBE has no dispersion, so it binds large fragments too weakly. A star marks what is adsorbed. Each fragment is alone in its cell on a clean face, where a film that grows is crowded and rough. Energies are electronic, with no zero-point energy unless they say so. The slab is Rh64, with its lowest 32 atoms held, in a cell of 1.01 nm² by 25 Å, with a dipole correction. Its k-mesh is 2×2 shifted for structures and 3×3 shifted for energies, which are extrapolated from a Gaussian smearing of 0.2 eV. Each energy had a search for lower electronic states. rev-vdW-DF2's also tested for a magnet, and the other methods have spin only where it found one. Wavenumbers are with the slab held still, so by the reduced mass the stretch of a bond to one of its atoms is too low, by up to about half where that atom is much the lighter. Reactants and products are each at their lowest found, and apart, from runs that aren't among those timed here. For a metal complex that any cycle doses, a whole silane, H2, O2, O3 and N2O, that is only among the forms in which it lands from the gas. Atoms count as bonded within 1.22 times the sum of their covalent radii plus 0.1 Å, and hollows of different stacking aren't told apart.", "search": "The learned potential PET-MAD began 18 scans and 40 guesses with the bonds half made, and refined the lowest, which it also tried at 24 other places. Another learned potential climbed from 32 copies of the lowest tops. DFT tried 2 of the lowest paths, and a lower one may exist. Moves between sites and conformers are taken to be faster than the step. One calculator jumped between all these structures, which is the likely cause of any warning on its trajectory's energy.", "known_errors": ["Against 15 barriers of small molecules on Ru, Rh, Ir and NiAl, derived from measurements (three are those of functionals that match molecular beams, one of them RPBE), the mean absolute error was 0.41 eV (46% of the mean size) in rev-vdW-DF2, 0.50 (55%) in r²SCAN+rVV10, 0.35 (39%) in optB88-vdW and 0.16 (18%) in RPBE. On average rev-vdW-DF2 put the 7 from the gas 0.56 eV (77%) too low, the 5 splittings on the surface 0.29 eV (31%) too low and the 3 recombinations 0.28 eV (22%) too high. In rev-vdW-DF2, 29 differences between them of over 0.2 eV (0.87 on average) were 58% off, and 86% had the right sign. So rev-vdW-DF2 missed our pass mark (0.2 eV and 25%, with differences under 50% off and 85% right in sign). RPBE met it. Trends between faces are barely tested. No measured case had a halogen, a precursor or a large ligand, or was on Mo or a silicide.", "In all 26 whole reactions that were checked against tabulated enthalpies (of metal halides, carbonyls and RuO₄), all four methods put the way from the gaseous precursor to the film too far uphill, by a mean 1.6 to 1.9 eV a molecule (47% to 57% of the mean size). Their spread doesn't show this error, and how it's shared among the steps is unknown.", "A random 162 steps were searched again on PET-MAD alone, about three times as hard and from another seed. In rev-vdW-DF2 its top was over 0.1 eV lower (about 14% of a typical barrier) in 24, and that much higher in 11. Only 10 of the lower ones were converged saddles that lead to the products, and those were at most 0.5 eV lower.", "As a test of the program alone, VASP made r²SCAN+rVV10 single points on the same structures for 1099 steps of smaller fragments without spin. Its barriers differed from our DFT code's by a mean 0.004 eV (0.6% of their mean size), and by at most 0.03."], "outcome": "The top is a saddle that was converged on DFT's forces, with a negative curvature along its mode. DFT relaxations from its two sides gave the structures before and after it. Those could stop at 0.05 eV/Å, so either may be a shelf and no true minimum.", "top_above_the_reactants_eV": {"rev-vdW-DF2": 0.08, "r²SCAN+rVV10": 0.05, "optB88-vdW": 0.07, "RPBE": 0.11, "range": "0.06 eV, of values near zero (0.03 eV without RPBE)"}, "reaction_energy_eV": {"rev-vdW-DF2": -0.08, "r²SCAN+rVV10": -0.19, "optB88-vdW": -0.09, "RPBE": -0.55, "range": "0.47 eV, 207% of their mean size (0.11 eV without RPBE)", "signs": "agree"}, "rates": {"about": "By transition-state theory, at kT/h over the highest in free energy of the top and the two sides, with no tunnelling, diffusion or count of equivalent paths. Where two fragments meet, a constant is per site, and is to be multiplied by both coverages. The adsorbate's atoms vibrate harmonically on a rigid slab, with imaginary modes and those under 50 cm⁻¹ raised to that, which understates the entropy of what is loosely bound.", "°C": [200, 300, 400], "forward": {"rev-vdW-DF2_zero_point_change_to_the_top_eV": -0.01, "rev-vdW-DF2_prefactor_over_the_top_at_300_°C_per_s": "2.7e+12", "log10_rate_constant_per_s": {"rev-vdW-DF2": [11.6, 11.8, 11.9], "r²SCAN+rVV10": [12.0, 12.1, 12.2], "optB88-vdW": [11.8, 11.9, 12.0], "RPBE": [11.3, 11.5, 11.7], "range": [0.7, 0.6, 0.5], "range_without_RPBE": [0.4, 0.3, 0.3]}}, "backward": {"rev-vdW-DF2_zero_point_change_to_the_top_eV": -0.01, "rev-vdW-DF2_prefactor_over_the_top_at_300_°C_per_s": "1.4e+12", "log10_rate_constant_per_s": {"rev-vdW-DF2": [10.5, 10.8, 11.0], "r²SCAN+rVV10": [9.8, 10.2, 10.5], "optB88-vdW": [10.6, 10.9, 11.1], "RPBE": [5.2, 6.4, 7.3], "range": [5.4, 4.5, 3.8], "range_without_RPBE": [0.8, 0.7, 0.6]}}}, "in_rev-vdW-DF2": {"apart": {"RhCl3*": "Rh to 3 Rh; Cl to 1 Rh (×3)", "Zn*": "Zn to 3 Rh", "RhCl2*": "Rh to 3 Rh; Cl to 2 Rh; Cl to 1 Rh", "ZnCl*": "Zn to 3 Rh"}, "along_the_path": {"before": {"eV_against_the_top_on_the_structures_mesh": -0.05, "parting_Rh1–Cl2_Å": 2.53, "forming_Cl2–Zn5_Å": 3.63, "bonded": "Rh to 3 Rh; Cl to 1 Rh (×2); Cl to 2 Rh; Zn to 3 Rh"}, "top": {"eV_against_the_top_on_the_structures_mesh": 0.0, "parting_Rh1–Cl2_Å": 2.95, "forming_Cl2–Zn5_Å": 2.92, "bonded": "Rh to 3 Rh; Cl to 1 Rh (×2); Cl to 2 Rh; Zn to 3 Rh"}, "after": {"eV_against_the_top_on_the_structures_mesh": -0.07, "parting_Rh1–Cl2_Å": 3.62, "forming_Cl2–Zn5_Å": 2.4, "bonded": "Rh to 3 Rh; Cl to 1 Rh (×2); Cl to 2 Rh; Zn to 3 Rh"}}, "at_the_top": {"bonds_to_the_slab_Å": {"Rh1–Rh(s)": [2.51, 2.59, 2.71], "Cl2–Rh(s)": [2.38], "Cl3–Rh(s)": [2.41], "Cl4–Rh(s)": [2.44, 2.62], "Zn5–Rh(s)": [2.51, 2.51, 2.71]}, "own_bonds_Å": {"Rh1–Cl3": 2.31, "Rh1–Cl4": 2.37}, "bader_charge_e": -0.5, "bader_charges_e": {"Rh1": 0.34, "Cl2": -0.47, "Cl3": -0.4, "Cl4": -0.39, "Zn5": 0.42}, "work_function_eV": {"clean": 5.43, "with_it": 5.15}, "d_band_centre_of_the_bonded_atoms_when_clean_eV": -1.77, "largest_move_of_a_slab_atom_Å": 0.11, "wavenumbers_cm-1": "70i 33 37 65 69 74 92 95 169 172 181 194 219 231 270", "structure_Å": "Rh1 0.00 0.00 2.07; Cl2 2.67 -1.19 2.45; Cl3 -1.76 -1.47 2.40; Cl4 0.96 2.16 2.15; Zn5 5.35 -0.09 2.02; Rh(s) -1.16 0.84 0.01; Rh(s) 0.26 -1.53 -0.01; Rh(s) 1.57 0.80 0.00; Rh(s) 2.94 -1.52 0.11; Rh(s) -2.46 -1.52 0.10; Rh(s) 0.21 3.17 0.07; Rh(s) 4.25 0.88 -0.02; Rh(s) 5.63 -1.57 0.01; Rh(s) 6.96 0.85 0.05"}}, "run_times": ["a search for a fragment's poses with the learned potential PET-MAD (68 atoms): 788 s on 16 vCPUs (AMD EPYC).", "a search for a step's saddles with the learned potential PET-MAD (69 atoms): 1,836 s on 16 vCPUs (Intel Xeon).", "rev-vdW-DF2 search for a saddle and its ends in our DFT code, with the learned potential PET-MAD choosing the steps (69 atoms): 1,156 s on 16 vCPUs (Intel Xeon).", "rev-vdW-DF2 relaxation of a slab in our DFT code (64 atoms): 27 s on 16 vCPUs (AMD EPYC).", "rev-vdW-DF2 single point on a slab in our DFT code, with a search for lower electronic states, 3 runs (64 to 69 atoms): 18 to 528 s each on 16 vCPUs (AMD EPYC, Intel Xeon).", "r²SCAN+rVV10 single point on a slab in our DFT code, with a search for lower electronic states, 2 runs (64 to 69 atoms): 101 to 189 s each on 16 vCPUs (AMD EPYC).", "optB88-vdW single point on a slab in our DFT code, with a search for lower electronic states, 2 runs (64 to 69 atoms): 40 to 91 s each on 16 vCPUs (AMD EPYC, Intel Xeon).", "RPBE single point on a slab in our DFT code, with a search for lower electronic states, 2 runs (64 to 69 atoms): 29 to 115 s each on 16 vCPUs (AMD EPYC, Intel Xeon).", "searches for saddles and their ends with a learned potential, and not DFT (69 atoms): 30 s on one shared H100.", "rev-vdW-DF2 force constants of an adsorbate by finite differences in our DFT code (69 atoms): 410 s on 16 vCPUs (AMD EPYC)."]}